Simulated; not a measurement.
{"formula": "CuN3", "space_group": "I4_1/amd", "property": "electronic permittivity and Born charges", "method": {"name": "HSE06 perturbation theory, with the ions held, on the structure from r²SCAN+rVV10", "program": "dft", "known_error": "In our tests of HSE06 on 19 crystals without moments, the electronic permittivity was typically 2% from the measured one, and at worst 35% too low."}, "notes": ["The remaining notes are on the crystal's structure and ground state.", "r²SCAN makes azides too stable beside N₂. So an azide can seem stable though the real one would release energy by giving off N₂."], "caution": "Some of these results are doubtful; see the notes after them.", "values": {"electronic_permittivity": null, "refractive_index": null, "principal_refractive_indices": null, "birefringence": null, "reflectance_below_the_gap": null, "electronic_polarisability_Å3_per_formula_unit": null, "electronic_permittivity_tensor": null, "born_charges_e": null}, "structure": {"origin_choice": 2, "cell": {"a": 7.916, "c": 5.81}, "sites": [["Cu", "8c", 0, 0, 0], ["N", "8d", 0, 0, 0.5], ["N", "16h", 0, 0.0653, 0.6824]], "relaxed_in": "r²SCAN+rVV10", "starting_structure": "a calculated one from the Materials Project"}, "ground_state": {"method": "r²SCAN+rVV10", "program": "dft", "energy_above_hull_meV_per_atom": 598, "magnetic_order": "none"}, "notes_on_the_results": {"notes": ["The numbers that follow are only as calculated, and are too unsure to count as results. The response to a field didn't converge with the k-points of our usual mesh, and no finer one was run.", "Electronic permittivity ε∞, with the ions held: 3.90 in the plane of a and b and 7.61 along c, with a mean of 5.14. Well below the gap and above the vibrations, the mean gives a refractive index of 2.266, and the birefringence is 0.784, with the higher index for a field along c.", "Born charges in e, as means over directions: Cu +1.13 (principal values +0.40, +1.30 and +1.70), N1 +1.74 (principal values −0.34, −0.21 and +5.76), N2 −1.44 (principal values −3.50, −0.54 and −0.26).", "Where the gap without exact exchange is narrow or closed, as it is here, HSE06's electronic permittivity can be far off.", "The structure's stability wasn't tested in HSE06. In r²SCAN+rVV10 a vibration at Γ is imaginary, at 138i cm⁻¹.", "The remaining notes are on the crystal's structure and ground state.", "The crystal's relaxation began in space group I4_1/a with 16 atoms in the primitive cell, and ended within 0.03 Å of the higher symmetry of space group I4_1/amd.", "The crystal's strongest bonds, judged by their lengths, formed chains before its relaxation, and now form a three-dimensional network.", "At its size, the gap in r²SCAN+rVV10 is typically 20 to 40% too narrow, by our tests, and can be under half the real one."]}, "run_times": {"this_property": ["HSE06 single point (16 atoms, 45 k-points): 23 s on 16 vCPUs (AMD EPYC).", "HSE06 DFPT permittivity and Born charges with their ground state (16 atoms, 45 k-points): 11 min on 16 vCPUs (AMD EPYC).", "Together these used 3.0 vCPU-hours."]}}